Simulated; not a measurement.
{"formula": "AgIn2SbTe2", "space_group": "Cmc2_1", "property": "point defect", "of": {"defect": "In vacancy"}, "method": {"name": "HSE06 supercell at one k-point, with the atoms held where r²SCAN+rVV10 left them after a search in PBEsol, and corrected for its size", "program": "VASP 6.6.1, with our DFT code for the band gap and the permittivities, and pydefect 0.10.1 for the correction"}, "notes": ["A shallow level's depth isn't the hybrid's own, since the model takes its mass and permittivity from the study in r²SCAN.", "The remaining notes are on the crystal's structure and ground state.", "r²SCAN+rVV10 puts Cu's and Ag's filled d levels too high, so such a compound's gap is typically 0.6 to 1.1 eV too narrow, and can close."], "caution": "Some of these results are doubtful; see the notes after them.", "values": {"host_band_gap_eV": 0.47, "stable_charges": [0, -1, -2], "further_charges_may_be_stable": true, "transition_levels": [{"charges": "0/-1", "above_valence_band_eV": 0.07, "below_conduction_band_eV": 0.4, "kind": "shallow acceptor"}, {"charges": "-1/-2", "above_valence_band_eV": 0.2, "below_conduction_band_eV": 0.27}]}, "structure": {"cell": {"a": 13.727, "b": 7.895, "c": 7.571}, "sites": [["Ag", "4a", 0, 0.1789, 0], ["In", "8b", 0.154, 0.3202, 0.4859], ["Sb", "4a", 0, 0.1376, 0.3532], ["Te", "8b", 0.168, 0.3369, 0.8666]], "relaxed_in": "r²SCAN+rVV10", "starting_structure": "a calculated one from the Alexandria database"}, "ground_state": {"method": "r²SCAN+rVV10", "program": "our DFT code", "energy_above_hull_meV_per_atom": 85, "magnetic_order": "none"}, "notes_on_the_results": {"notes": ["Charges from +1 to −3 were calculated, in a supercell of 48 atoms whose images lie 10.9 Å apart. There, at one mean-value k-point, away from Γ, VASP relaxed 31 defect structures with PBEsol, and then, with r²SCAN+rVV10, the best at each charge that the defect held. A relaxation stops, often at its first step in the second functional, once it is predicted to gain under 4 meV more in the first or 8 meV in the second, and that gain is counted. One that runs out of steps may have up to 50 meV left. The size correction (after Kumagai and Oba) uses a static permittivity of 13.1 to 16.0 by axis, from our DFT code's perturbation theory with r²SCAN. That functional gives this crystal a direct gap of only 0.37 eV, so the permittivity is a rough one, from a coarse k-mesh that avoids the points of high symmetry.", "VASP then ran HSE06 on three of the defect's structures and on the perfect cell, with the atoms held. Those are the states that were stable in r²SCAN or might become so, and the hybrid hasn't tested any other charge. The valence-band top is the perfect cell's highest level, moved by r²SCAN's step from its k-point to the true top, and the gap of 0.5 eV is HSE06's by our DFT code. These values leave out spin–orbit coupling, which narrows the ground state's gap by 0.08 eV.", "As the Fermi level rises through the gap, the defect's charge goes from 0 to −1, then −2. (0/−1) is shallow: no deeper state of its hole was found, and a hydrogen-like model with a calculated band mass of 1 free-electron masses binds it by roughly 0.068 eV. (−1/−2) lies 0.20 eV above the valence-band top and 0.27 eV below the conduction-band bottom. No positive state was found to be stable in the gap.", "Counting from the valence-band top, the study from r²SCAN+rVV10's energies, in the same gap, has (0/−1) shallow, about 0.068 eV from the valence-band top by a hydrogen-like model; (−1/−2) at 0.26 eV.", "At a charge of −2, with one unpaired electron and 57% of the atoms' spin on one Sb, its nearest Sb (at first 2.75 Å away) moves about 0.55 Å inwards, and its 3 nearest Te (at first 2.86 to 2.89 Å away) move about 0.3 Å inwards. At a charge of −1, its nearest Sb (at first 2.75 Å away) moves about 0.3 Å inwards, and its 3 nearest Te (at first 2.86 to 2.89 Å away) move about 0.3 Å inwards.", "At a charge of −1 or above, the vacancy's holes can bond the anions around it in many ways. So further starting structures brought those anions together, or moved one towards the empty site. The most promising new structures, if any, were also relaxed in r²SCAN+rVV10, and count where it finds them clearly lower. A still lower one isn't ruled out. That near the conduction-band bottom, and at so high a charge, (−1/−2) may not lie in the gap at all, given the error of the correction for the cell's size.", "The closed shell at a charge of −3 didn't come out stable, but may be, since in r²SCAN the size correction and the valence-band top's move to HSE06's come to over two thirds of its level's height."], "on_the_method": {"known_error": "This sort of defect wasn't checked systematically, but donors' levels deeper than 0.1 eV were 0.3 eV from measured ones on average, and anion vacancies' 0.5 eV."}}, "run_times": {"this_property": ["Our DFT code, r²SCAN single point, 2 runs (12 atoms): 17 s (3×3×3 k-mesh) and 32 s (96 k-points) on 4 vCPUs (AMD EPYC).", "Our DFT code, r²SCAN single point with band energies (12 atoms, 72 k-points, bands at 76 k-points): 24 s on 16 vCPUs (AMD EPYC).", "Our DFT code, r²SCAN single point with band energies, 5 runs (12 atoms, 72 k-points): from 34 s (bands at 7 k-points) to 37 s (bands at 10 k-points) on 4 vCPUs (AMD EPYC), summing to 2.9 min.", "Our DFT code, HSE06 single point with band energies, 2 runs (12 atoms, 36 k-points): 3.8 min (bands at 4 k-points) and 5.8 min (bands at 3 k-points) on 16 vCPUs (Intel Xeon).", "Our DFT code, HSE06 single point (12 atoms, 36 k-points): 4.2 min on 16 vCPUs (Intel Xeon).", "Our DFT code, r²SCAN single point with band energies (12 atoms, 60 k-points, bands at 4 k-points): 22 s on 4 vCPUs (Intel Xeon).", "Our DFT code, r²SCAN DFPT permittivity and Born charges with their ground state (12 atoms, 3×3×3 k-mesh): 3.1 min on 16 vCPUs (AMD EPYC).", "Our DFT code, r²SCAN DFPT Γ-point phonons with their ground state (12 atoms, 3×3×3 k-mesh): 54 min on 16 vCPUs (Intel Xeon).", "pydefect, finite-size charge corrections, 36 runs: 2 to 4 s each on 4 vCPUs, summing to 88 s.", "Its runs, timed or not, include those on the perfect crystal, and the semilocal search for the defect's structures."]}}